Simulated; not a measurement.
{"formula": "Cs3ThF7", "space_group": "Cm", "property": "spin–orbit splittings at the band edges", "method": {"name": "r²SCAN with spin–orbit coupling", "program": "dft", "known_error": "In our tests on 11 semiconductors with no atom heavier than tellurium, r²SCAN's split-off energies were typically 5% under the measured ones (in Carrier and Wei, arXiv:cond-mat/0403409), while its gaps are usually too narrow, and its spin splittings have had only one test against measurement (Sakano et al., arXiv:1205.3005)."}, "notes": ["The bands, and so the gap, were made self-consistent with spin–orbit coupling, with no atom moved.", "Coordinates of k are in the reciprocal axes of the conventional cell.", "The remaining notes are on the crystal's structure and ground state.", "The gap of a halide in r²SCAN is typically 25 to 35% too narrow, by our tests.", "With spin–orbit coupling a gap in r²SCAN is usually too narrow, so it needn't be nearer the real one than the gap without."], "caution": "Some of these results are doubtful; see the notes after them.", "values": {"r²SCAN_gap_without_the_coupling_eV": 6.65, "r²SCAN_gap_with_the_coupling_eV": 6.46, "valence_top_at": "near k = (0.08, 0, −0.15)", "conduction_bottom_at": "Γ", "valence_spin_splitting_meV": 13, "valence_spin_splitting_coefficient_α_eV_Å": 0.09, "conduction_spin_splitting_meV": 0, "conduction_spin_splitting_coefficient_α_eV_Å": "under 0.05"}, "structure": {"cell": {"a": 9.493, "b": 9.069, "c": 7.765, "beta": 124.23}, "sites": [["Cs", "2a", 0, 0, 0], ["Cs", "4b", 0.0022, 0.2627, 0.5067], ["Th", "2a", 0.4566, 0, 0.9739], ["F", "2a", 0.1615, 0, 0.7665], ["F", "2a", 0.3694, 0, 0.1963], ["F", "2a", 0.6287, 0, 0.8538], ["F", "4b", 0.1292, 0.3252, 0.213], ["F", "4b", 0.3748, 0.2107, 0.7756]], "relaxed_in": "r²SCAN", "starting_structure": "a calculated one from the Alexandria database"}, "ground_state": {"method": "r²SCAN", "program": "dft", "energy_above_hull_meV_per_atom": 17, "magnetic_order": "none"}, "notes_on_the_results": {"notes": ["Without the coupling, the valence edge at Γ has three levels within 109 meV. With it, the second pair of levels there lies 57 meV lower than the first, and the third 281 meV lower. The closest fit to one threefold level has a split-off energy of 240 meV. That doesn't count as a value, since without the coupling another level lies only 19 meV beyond them, and may be among those pairs.", "Without the coupling, the conduction edge isn't a threefold level that lies clear of the other bands, so it gets no split-off energy.", "Spins at the valence edge: the band's two branches lie 13 meV apart. The edge lies 0.119 Å⁻¹ from Γ, where time reversal makes them meet, and 4.5 meV higher than the band there. Near Γ they part by 2αk, with a linear coefficient α of 0.09 eV Å along [0 1 0], 0.08 roughly along [1 0 2], and next to nothing at right angles to both. The spins mix Rashba's pattern with Dresselhaus's. Their component along any one axis makes up at most 71% of their squared length, with each direction of k weighted by its splitting squared. But the spin–orbit field that splits the branches keeps less to one axis than the spins do, since they follow it more fully along some axes than along others. The field's share, which is the largest α² over the sum of α² along α's three principal axes, is 59%, and counts as the overall share. Rashba's pattern makes up 30% of the spins' squared length, with the same weights.", "Spins at the conduction edge: the band's two branches lie within 1 meV of each other. Near Γ they have no splitting that is linear in k, or one with a coefficient under 0.05 eV Å. The fit gives about 0.029, which is too small to be resolved here."]}, "run_times": {"this_property": ["r²SCAN+SOC single point with band energies (11 atoms, 32 k-points, with a search for the band edges over many further k-points): 44 s on 16 vCPUs (Intel Xeon)."]}}